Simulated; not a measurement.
{"formula": "CsSrNbSe4", "space_group": "P2_1/m", "property": "electric field gradients and quadrupole couplings", "method": {"name": "r²SCAN+rVV10", "program": "dft", "known_error": "In our tests on 74 crystals, 83 quadrupole couplings of various elements lay typically 10% from the measured ones, and within 25% four times in five, though small ones can be far off."}, "notes": ["The gradients are for atoms at rest. Vzz is the tensor's principal value of largest size. A coupling is the size of eQVzz/h, for the isotope's tabulated quadrupole moment Q (Stone, IAEA, INDC(NDS)-0833, 2021). A site's number counts its element's sites in the structure's order.", "The remaining notes are on the crystal's structure and ground state.", "The gap in r²SCAN+rVV10 is typically 20 to 30% too narrow, by our tests."], "caution": "Some of these results are doubtful; see the notes after them.", "values": {"sites": {"Cs": {"Vzz_1e21_V_per_m2": 3.64, "asymmetry": 0.52, "isotope": "133Cs", "quadrupole_coupling_size_MHz": 0.302, "highest_NQR_line_MHz": 0.063}, "Sr": {"Vzz_1e21_V_per_m2": 3.81, "asymmetry": 0.51, "isotope": "87Sr", "quadrupole_coupling_size_MHz": 28.1, "highest_NQR_line_MHz": 4.59}, "Nb": {"Vzz_1e21_V_per_m2": -3.1, "asymmetry": 0.65, "Vzz_axis": "at 88° to its shortest bond (to Se)", "isotope": "93Nb", "quadrupole_coupling_size_MHz": 24.0, "highest_NQR_line_MHz": 3.86}, "Se1": {"Vzz_1e21_V_per_m2": -2.26, "asymmetry": 0.89}, "Se2": {"Vzz_1e21_V_per_m2": 2.33, "asymmetry": 0.11}, "Se3": {"Vzz_1e21_V_per_m2": 1.31, "asymmetry": 0.06}}}, "structure": {"cell": {"a": 7.09, "b": 7.216, "c": 9.826, "beta": 108.8}, "sites": [["Cs", "2e", 0.2236, 0.25, 0.4326], ["Sr", "2e", 0.2712, 0.25, 0.9549], ["Nb", "2e", 0.7038, 0.25, 0.8196], ["Se", "2e", 0.9026, 0.25, 0.0672], ["Se", "2e", 0.9061, 0.25, 0.6656], ["Se", "4f", 0.4815, 0.5104, 0.7757]], "relaxed_in": "r²SCAN+rVV10", "starting_structure": "a calculated one from the Alexandria database"}, "ground_state": {"method": "r²SCAN+rVV10", "program": "dft", "energy_above_hull_meV_per_atom": 20, "magnetic_order": "none"}, "notes_on_the_results": {"notes": ["By Löwdin's projections, Nb's d orbitals hold 3.93 electrons, and dxy + dx²−y² − (dxz + dyz)/2 − dz² is −0.06, with z along the axis of Vzz. These counts move charge from anions to cations, so they compare only between sites with like neighbours, and to about 0.03 electron. A positive imbalance makes Vzz more positive, but uneven p orbitals, which aren't counted, often outweigh it.", "Where the asymmetry is near 1, Vzz's sign and axis say little."]}, "run_times": {"this_property": ["r²SCAN+rVV10 single point with electric field gradients (14 atoms, 90 k-points): 26 s on 16 vCPUs (Intel Xeon).", "r²SCAN+rVV10 single point (14 atoms, 90 k-points): 29 s on 16 vCPUs (Intel Xeon).", "Together these used 15 vCPU-minutes."]}}